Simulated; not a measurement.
{"formula": "MoO3", "space_group": "Pc", "property": "surface energy and band edges", "of": {"face": "(0 1 0)", "termination": "O, with MoO at 1.18 Å beneath it as cut"}, "method": {"name": "r²SCAN on a slab, with HSE06 for the band edges that are marked so", "program": "dft", "known_error": "In our tests on ten faces, ionisation energies were on average 0.4 eV off in HSE06 and 0.8 in r²SCAN, and up to 1.1 and 1.7 too low (MgO), and seven faces' affinities 0.3 and 0.4 eV off on average, and up to 0.9 and 1.2; the surface energy is untested."}, "notes": ["The band edges are the crystal's own, and leave out the face's states in the gap.", "The cut breaks 9.9 Mo–O (2.13 to 2.15 Å) bonds per nm², for the two new faces together.", "The slab is bare and stoichiometric. A learned potential (PET-OMat) chose its cut and starting positions, from which r²SCAN relaxed it, with its middle held. A reconstruction may have been missed.", "The remaining notes are on the crystal's structure and ground state.", "The gap in r²SCAN is typically 20 to 30% too narrow, by our tests."], "caution": "Some of these results are doubtful; see the notes after them.", "structure": {"cell": {"a": 5.341, "b": 5.375, "c": 9.215, "beta": 124.83}, "sites": [["Mo", "2a", 0, 0.2418, 0], ["Mo", "2a", 0.4997, 0.2448, 0.4857], ["O", "2a", 0.2611, 0.4668, 0.4858], ["O", "2a", 0.3242, 0.0316, 0.9849], ["O", "2a", 0.3841, 0.2579, 0.264], ["O", "2a", 0.7641, 0.2426, 0.7688], ["O", "2a", 0.8202, 0.4669, 0.0487], ["O", "2a", 0.8862, 0.0355, 0.5488]], "relaxed_in": "r²SCAN", "starting_structure": "a calculated one from the Materials Project", "slab": {"atoms": 48, "thickness_A": 16.1, "surface_cell": {"a": 5.34, "b": 7.56, "gamma": 90.6}}}, "values": {"surface_energy_J_per_m2": 0.62, "ionisation_energy_eV": 8.72, "electron_affinity_eV": 6.12, "ionisation_energy_hse06_eV": 9.49, "electron_affinity_hse06_eV": 5.97, "gap_at_face_eV": 2.17, "filled_surface_states_above_valence_top_eV": 0.43, "tensile_surface_stress_averaged_over_directions_N_per_m": 0.0, "outer_atoms_move_out_from_slab_middle_A": {"O": 0.03}}, "measured": ["Measured on MoO3 (Pnma): electron affinity 6.4 eV.", "Measured on MoO3 (Pnma): ionisation energy 9.5 eV."], "ground_state": {"method": "r²SCAN", "program": "dft", "energy_above_hull_meV_per_atom": 15, "magnetic_order": "none"}, "notes_on_the_results": {"notes": ["The surface stress isn't converged with thickness: a thinner slab gives -1.6 N/m.", "The remaining notes are on the crystal's structure and ground state.", "The crystal's relaxation began in space group P1 with 16 atoms in the primitive cell, and ended within 0.03 Å of the higher symmetry of space group Pc.", "The crystal lies 15 meV per atom above another structure of this formula, one from the Materials Project in space group P2_1/c."]}, "run_times": {"this_property": ["The learned potential PET-OMat, first guess at the structure, which DFT may not use (16 atoms): 13 s on 4 vCPUs (AMD EPYC).", "The learned potential PET-OMat, screening and relaxations of candidate slabs, 6 runs (at most 128 atoms): from 4.4 min (1 face) to 17 min (14 faces) on 16 vCPUs (AMD EPYC), summing to 43 min.", "r²SCAN relaxation in a fixed cell, 6 runs (cell with vacuum): from 38 s (32 atoms, 9 k-points, 16 steps) to 98 s (96 atoms, 6 k-points, 10 steps) on 16 vCPUs (AMD EPYC), summing to 7.3 min.", "r²SCAN single point, 23 runs: from 9 s (32 atoms, 30 k-points) to 5.1 min (96 atoms, 66 k-points, cell with vacuum) on 16 vCPUs (AMD EPYC), summing to 30 min.", "r²SCAN single point, 4 runs: from 14 s (16 atoms, 60 k-points) to 21 s (32 atoms, 6 k-points, cell with vacuum) on 4 vCPUs (AMD EPYC), summing to 65 s.", "r²SCAN single point with band energies, 3 runs (cell with vacuum): from 50 s (48 atoms, 12 k-points, bands at 29 k-points) to 93 s (96 atoms, 6 k-points, bands at 17 k-points) on 16 vCPUs (AMD EPYC), summing to 3.9 min.", "r²SCAN single point with band energies, 2 runs (16 atoms, bands at 1 k-point): 10 s (32 k-points) and 14 s (48 k-points) on 4 vCPUs (AMD EPYC).", "HSE06 single point with band energies (16 atoms, 48 k-points, bands at 5 k-points): 31 s on 16 vCPUs (AMD EPYC).", "HSE06 single point, 3 runs (cell with vacuum): from 48 s (32 atoms, 6 k-points) to 1.7 min (64 atoms, 4 k-points) on 16 vCPUs (AMD EPYC), summing to 4.0 min.", "Together these used 24 vCPU-hours.", "These runs were for 7 cuts of its faces together."]}}